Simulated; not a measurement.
{"property": "capture of carriers at a defect's level", "host": "α-quartz SiO₂", "formula": "SiO2", "space_group": "P3_221", "defect": "an interstitial N", "symbol": "N_i", "level": "(+1/0)", "series": ["Capture at the levels of N_i in α-quartz SiO₂", "Capture at the (+1/0) level of N_i in α-quartz SiO₂, alone and with a neighbouring defect", "Capture at the (+1/0) level of interstitials in α-quartz SiO₂", "Capture at the (+1/0) level of interstitial N, in several hosts"], "method": "Every value is calculated by DFT, and not measured, in our plane-wave PAW DFT code. Each is under its method's name: the screened hybrid HSE06; DD-r²SCAN, which is r²SCAN with a share of 1/ε∞ = 0.417 of unscreened exact exchange; the middle-range hybrid HISS; or plain r²SCAN, whose gap is too narrow. The cell has 144 sites, on r²SCAN's lattice, with one mean-value k-point and smooth cutoffs centred on 510 eV (HSE06 and HISS) and 540 eV (DD-r²SCAN and r²SCAN). Each charge's start came from a search of many sites, shapes and spins in r²SCAN and HSE06. HSE06 relaxed those starts. To find two states that a downhill path joins, one charge's structure is then given the other charge and relaxed. Each method relaxed both states at those spins, and followed each along the line through the minima, with closed shells kept unpolarised. Lower electronic states were searched for at both minima's structures, and not at the other points. The points take a looser SCF tolerance than the default, which moved a test's energy by under 0.2 meV. Where the carrier leaves its orbital on the defect, the difference of the two curves is extended as a straight line. Levels have Kumagai and Oba's correction (Phys. Rev. B 89, 195205), and count from that method's own band edges. The ions beyond the cell are added, as a second vibration that a point charge displaces, to the relaxation energies, Huang–Rhys factors, light, barriers and cross-sections. Cross-sections follow Alkauskas, Yan and Van de Walle (Phys. Rev. B 90, 075202), on each method's anharmonic curves. All take HSE06's electron–phonon coupling with the bands within 26 meV of the edge, uncorrected for the cell's charge, and a point charge's Sommerfeld factor at HSE06's harmonic mean mass. That analysis is by our own code. There is no spin–orbit coupling, dispersion term, vibrational entropy or narrowing of the gap by vibrations.", "lab_check": {"result": "This kind missed most of the marks that were set before it was compared with measurements. Only its levels passed. The figures are HSE06's, mostly for Si, Ge and GaN, and no gate oxide or silicon nitride was checked.", "levels": "Passed in HSE06 and DD-r²SCAN, and missed in the other two. 55 of 57 were found, and missed by 0.13 eV on average (10% of the gap), and by up to 0.67. DD-r²SCAN's missed by 0.13, HISS's by 0.18 and r²SCAN's by 0.28. Differences within a host missed by 0.14 eV, which is 90% of their mean size, though those over 0.2 eV had the right sign in 93% of pairs. The only three in oxides (Ga₂O₃ and ZnO) were all about 0.4 eV too shallow (34 to 71% of their depth). HSE06's gaps of GaN and AlN are 8% too narrow, and the other hybrids' 5 to 16% too wide. Oxides' gaps may be further off.", "relaxation_energies": "Missed. 20 were too large by 0.17 eV on average (53% of the measured mean), as an offset and not a factor, and the other hybrids' were larger still. In GaN about 0.07 eV of that comes from how the measured ones are defined. Changes within a host were good to 28%, and those over 0.1 eV had the right sign in 96% of pairs. Ten phonon energies were 37% too low, largely as they leave out the ions beyond the cell.", "light": "Missed. All 16 energies were too low, by 0.45 eV on average (17%; DD-r²SCAN's missed by 12% and HISS's by 11%) and by up to 1.3 in ZnO, though changes over 0.2 eV within a host all had the right sign. Ten widths in GaN were within 11% on average, but their order was unreliable.", "cross_sections": "Missed badly. 30 of 44 got a value. The 16 that release under three times their relaxation energy were off by a median factor of 10, and by up to 10⁵. The other 14 were off by a median factor of about 6,000, and by up to 10¹⁰ or more, nearly all too low, as were all 7 at attractive centres.", "barriers": "Missed. The cross-sections' own had a value for only 11, which missed by 0.02 eV on average, or as much as their size. Of the 16 classical barriers on the curves, 8 were under 0.1 eV, and the rest were 0.12 to 2.3 eV. So a high barrier or a small cross-section here doesn't show that the real capture is slow."}, "known_error": "A random sample, of 69 levels of 25 defects, was repeated in HSE06 in a cell about twice as large, at one k-point. In gaps over 2 eV the levels moved by 0.3% of the gap on average, the relaxation energies by 1.5% of their mean and the barriers by 5% of theirs. In narrower gaps those were 1.3%, 7% and 27%, the last mostly in a few cases. Cross-sections typically moved under twofold, but at worst by over 10⁵ (in Ge). By the later, fuller set of those repeats, about one in nine distances between the minima, and one in seven Huang–Rhys factors, moved by 10% or more. Searching 26 crossings in all coordinates changed their barriers by about 20% of their mean, and lowered 5 by over 0.1 eV. In a small cell, VASP's HSE06 repeated 172 sums of the two relaxation energies to 0.3% of their mean in the wider gaps, and to 0.5% in the narrower. In one more it ended in another electronic state, and was 55% higher. A barrier that rests on an extended curve is rough. Searching 47 defects again, with three times the random moves, found a state that was over 0.1 eV lower at 5 of their 154 stable charges (3%), all in oxides.", "definitions": "Q is the mass-weighted distance along the straight line from the higher charge's minimum (x = 0) to the lower's (x = 1). A charge's relaxation energy is its energy at the other's structure above its own minimum. Its phonon energy is from the cell's curvature along Q about that minimum, and its Huang–Rhys factor counts the phonons in its relaxation. A barrier on the curves is the least classical energy at which the two states meet, with the carrier at its band's edge. Tunnelling or a crossing off the line can make a real activation energy far lower, and a repulsive centre's field adds to it. Marcus's is (released − λ)²/4λ, for the mean relaxation energy λ, where the two are within twofold. A capture is inverted if it releases more than the final charge's relaxation energy. Light's energies are vertical ones, between the level and that band's edge. They're given where they lie in the gap and both charges keep the carrier on the defect, and don't show that it glows. A width is at half height, for a Gaussian. It takes one vibration along the line for all those in the cell, and so is narrower than they would give wherever soft and stiff ones both take part. A cross-section is for direct capture by many phonons alone, into one final structure, and is the coefficient over √(3kT/m), with the density-of-states mass. It leaves out capture through excited or hydrogen-like states, other vibrations, Auger capture and light, so a real one can be far larger. The carrier is taken to be in its band, though many oxides trap holes by themselves. A host's atom between the sites, with an empty site beside it, has sometimes just swung aside by about 1 Å, with its bonds whole. A small v is a vacancy.", "notes_with_values_in_HSE06_unless_they_name_another_method": ["Some of these results are doubtful; see the notes after them."], "band_gap_eV": {"HSE06": 7.82, "DD-r²SCAN": 10.58, "HISS": 8.97, "r²SCAN": 6.61}, "level_above_valence_band_eV": {"HSE06": 2.31, "DD-r²SCAN": 3.75, "HISS": 2.87, "r²SCAN": 1.44}, "distance_between_the_minima_u½Å": {"HSE06": 1.83, "DD-r²SCAN": 1.86, "HISS": 1.85, "r²SCAN": 1.84}, "longest_move_of_an_atom_Å": {"HSE06": 0.18, "DD-r²SCAN": 0.18, "HISS": 0.19, "r²SCAN": 0.16}, "part_of_each_relaxation_energy_from_ions_beyond_the_cell_eV": 0.33, "states": [{"charge": 1, "net_spin_μB": 0, "structure_in_HSE06": "One N lies on a 2-fold site of O, with 1 O at 1.19 Å and 2 Si at 1.88 to 1.89 Å. One O lies between the sites, with 1 N at 1.19 Å, 7 O at 2.51 to 2.97 Å and 4 Si at 2.54 to 3.02 Å. Those two atoms are 1.19 Å apart. Only an atom's twelve nearest neighbours are counted, and others may be as near as the last.", "relaxation_energy_eV": {"HSE06": 1.54, "DD-r²SCAN": 1.77, "HISS": 1.7, "r²SCAN": 1.29}, "phonon_energy_meV": {"HSE06": 55, "DD-r²SCAN": 59, "HISS": 57, "r²SCAN": 51}, "Huang_Rhys_factor": {"HSE06": 25.0, "DD-r²SCAN": 27.0, "HISS": 26.0, "r²SCAN": 22.0}}, {"charge": 0, "net_spin_μB": 1, "structure_in_HSE06": "One N lies on a 2-fold site of O, with 1 O at 1.30 Å and 2 Si at 1.74 Å. One O lies between the sites, with 1 N at 1.30 Å, 4 Si at 2.41 to 3.04 Å and 7 O at 2.58 to 2.92 Å. Those two atoms are 1.30 Å apart. Only an atom's twelve nearest neighbours are counted, and others may be as near as the last.", "relaxation_energy_eV": {"HSE06": 1.62, "DD-r²SCAN": 1.78, "HISS": 1.73, "r²SCAN": 1.47}, "phonon_energy_meV": {"HSE06": 58, "DD-r²SCAN": 61, "HISS": 60, "r²SCAN": 54}, "Huang_Rhys_factor": {"HSE06": 25.0, "DD-r²SCAN": 27.0, "HISS": 26.0, "r²SCAN": 24.0}}], "electron_capture": {"reaction": "N_i(+1) + e⁻ → N_i(0)", "centre": "attractive", "energy_released_eV": {"HSE06": 5.51, "DD-r²SCAN": 6.83, "HISS": 6.1, "r²SCAN": 5.16}, "barrier_rests_on_an_extended_curve_in": "r²SCAN", "barrier_on_the_curves_eV": {"HSE06": "over 2.5", "DD-r²SCAN": "over 2.5", "HISS": "over 2.5"}, "Marcus's_barrier_eV": {"HSE06": 2.44, "DD-r²SCAN": "over 2.5", "HISS": "over 2.5", "r²SCAN": "over 2.5"}, "emitted_light_eV": {"HSE06": 3.89, "DD-r²SCAN": 5.05, "HISS": 4.37, "r²SCAN": 3.69}, "its_width_at_0_K_eV": {"HSE06": 0.79, "DD-r²SCAN": 0.83, "HISS": 0.82, "r²SCAN": 0.76}, "absorbed_light_that_frees_the_carrier_eV": {"HSE06": 7.05, "DD-r²SCAN": 8.6, "HISS": 7.8, "r²SCAN": 6.46}, "doubts_on_the_cross_section": "In HSE06 the capture releases over three times its relaxation energy, where one vibration gives far too little, and other routes usually take over. An attractive centre often captures much faster through its hydrogen-like states.", "direct_multiphonon_cross_section_at_300_K_cm²": {"HSE06": "under 1e-24", "DD-r²SCAN": "under 1e-24", "HISS": "under 1e-24", "r²SCAN": "under 1e-24"}, "in_HSE06": {"coupling_eV_per_u½Å": 0.014, "coupling_taken_at": "N_i(0)", "Sommerfeld_factor_at_300_K": 25.0}}, "hole_capture": {"reaction": "N_i(0) + h⁺ → N_i(+1)", "centre": "neutral", "energy_released_eV": {"HSE06": 2.31, "DD-r²SCAN": 3.75, "HISS": 2.87, "r²SCAN": 1.44}, "barrier_on_the_curves_eV": {"r²SCAN": 0.01}, "Marcus's_barrier_eV": {"HSE06": 0.08, "DD-r²SCAN": 0.55, "HISS": 0.2, "r²SCAN": 0.0}, "emitted_light_eV": {"HSE06": 0.77, "DD-r²SCAN": 1.98, "HISS": 1.18, "r²SCAN": 0.15}, "its_width_at_0_K_eV": {"DD-r²SCAN": 0.83, "HISS": 0.81}, "absorbed_light_that_frees_the_carrier_eV": {"HSE06": 3.94, "DD-r²SCAN": 5.53, "HISS": 4.61, "r²SCAN": 2.92}, "doubts_on_the_cross_section": "With the coupling at N_i(0) instead, HSE06 gives 6.7e-18 cm².", "direct_multiphonon_cross_section_at_300_K_cm²": {"HSE06": 1.9e-16, "DD-r²SCAN": 4.4e-20, "HISS": 2.3e-17, "r²SCAN": 1.7e-15}, "its_range_among_the_hybrids_in_decades": 3.6, "in_HSE06": {"coupling_eV_per_u½Å": 0.011, "coupling_taken_at": "N_i(+1)", "Sommerfeld_factor_at_300_K": 1.0, "coefficient_at_300_K_cm³_per_s": 1.1e-09, "cross_section_cm²": {"150 K": 2.2e-16, "450 K": 2.1e-16}, "its_activation_energy_near_300_K_eV": 0.0}}, "agreement_between_methods": {"the_level_lies": {"in the gap's lower half": "HSE06, DD-r²SCAN, HISS and r²SCAN"}, "the_lower_barrier_on_the_curves_is": {"the hole's": "HSE06, DD-r²SCAN, HISS and r²SCAN"}, "the_electron's_capture_is": {"inverted": "HSE06, DD-r²SCAN, HISS and r²SCAN"}, "the_hole's_capture_is": {"inverted": "HSE06, DD-r²SCAN, HISS and r²SCAN"}, "range_of_λ_among_the_hybrids_as_percent_of_its_mean": 12}, "atoms_in_HSE06": {"orbital_that_takes_the_carrier": "By Löwdin's projections at x = 0.5 and one k-point, which can make like atoms differ, it has 45% on O1 (mostly p) and 43% on N1 (mostly p), and 0% on the half of the atoms that is furthest from the defect.", "bonds_and_near_distances_that_change_most_Å_from_+1_to_0": ["Si2–N1 1.889 → 1.741", "Si1–N1 1.877 → 1.745", "N1–O1 1.192 → 1.301", "O3–Si1 1.575 → 1.604", "Si2–O4 1.577 → 1.604", "Si2–O2 1.577 → 1.603"], "columns": "atom | place at x = 0, in Å from the defect's middle | move to x = 1, in Å | moments at x = 0 and 1, in μB | Bader charges likewise", "nearest_atoms": ["N1 | -0.20 -0.54 0.17 | 0.01 -0.10 -0.02 | 0.00 0.33 | -0.52 -1.15", "O1 | 0.20 0.54 -0.17 | 0.13 -0.06 -0.10 | 0.00 0.55 | -0.34 -0.49", "Si1 | -1.83 -1.00 -0.63 | 0.10 0.01 0.04 | 0.00 0.03 | 3.30 3.31", "Si2 | 1.02 -1.29 1.40 | -0.07 0.06 -0.08 | 0.00 0.03 | 3.30 3.31", "O2 | 2.30 -1.44 0.50 | 0.05 0.05 0.08 | 0.00 0.00 | -1.66 -1.67", "O3 | -1.49 -2.10 -1.71 | -0.07 0.02 -0.05 | 0.00 0.01 | -1.66 -1.67", "O4 | 0.36 -2.64 1.89 | 0.05 0.01 0.02 | 0.00 0.00 | -1.67 -1.67"]}, "curves_in_HSE06": {"columns": "x | Q in u½Å | the cell's energy in eV above its own minimum, of N_i(+1) | of N_i(0). Brackets mark a point that the curve leaves out, as one charge's electrons are changing their state there or before it, and a dash one that wasn't obtained.", "points": ["-1.45 | -2.67 | 2.598 | 7.301", "-1.07 | -1.96 | 1.399 | 5.269", "-0.70 | -1.28 | 0.600 | 3.615", "-0.34 | -0.62 | 0.141 | 2.280", "0.00 | 0.00 | 0.000 | 1.292", "0.25 | 0.46 | 0.076 | 0.735", "0.50 | 0.92 | 0.304 | 0.331", "0.75 | 1.38 | 0.681 | 0.084", "1.00 | 1.83 | 1.204 | 0.000", "1.32 | 2.43 | 2.089 | 0.145", "1.66 | 3.04 | 3.205 | 0.607", "1.99 | 3.65 | (4.492) | 1.408", "2.33 | 4.28 | (5.985) | 2.609"]}, "host_crystal": {"primitive_cell_Å": ["4.9192 0.0000 0.0000", "-2.4596 4.2602 0.0000", "0.0000 0.0000 5.4160"], "supercell_matrix": [[-2, 1, 0], [-2, -3, 0], [2, 1, 2]], "nearest_image_Å": 13, "means_over_directions_in_r²SCAN": {"optical_permittivity": 2.4, "static_permittivity": 4.5, "mean_longitudinal_optical_phonon_meV": 124}, "masses_of_one_band_and_valley_in_HSE06": {"electron": {"density_of_states": 0.49, "harmonic_mean": 0.49}, "hole": {"density_of_states": 4.2, "harmonic_mean": 3.0}}}, "notes_on_the_results": {"notes_with_values_in_HSE06_unless_they_name_another_method": ["At its own structure N_i(+1) has a lower electronic state than the one whose values are given: by 0.03 eV in DD-r²SCAN (net spin 0 μB).", "At the other charge's structure N_i(+1) has a lower electronic state than the one whose values are given: by 0.12 eV in DD-r²SCAN (net spin 0 μB).", "A level that involves a strongly relaxed state can depend on the cell. "]}, "run_times": ["HSE06 relaxation and search for lower electronic states in our DFT code, 3 runs (145 atoms): 24 to 28 s each on one H200.", "HSE06 in our DFT code: both charges' relaxations, the points of both curves, and the searches for lower electronic states (145 atoms): 165 s on one H200.", "HSE06 relaxation of the perfect supercell, and band edges in the primitive cell, in our DFT code (144 atoms): 15 s on one H200.", "HSE06 electron–phonon couplings with the band edges in our DFT code (145 atoms): 111 s on one H200.", "DD-r²SCAN in our DFT code: both charges' relaxations, the points of both curves, and the searches for lower electronic states (145 atoms): 492 s on one H200.", "DD-r²SCAN relaxation of the perfect supercell, and band edges in the primitive cell, in our DFT code (144 atoms): 14 s on one H200.", "HISS in our DFT code: both charges' relaxations, the points of both curves, and the searches for lower electronic states (145 atoms): 263 s on one H200.", "HISS relaxation of the perfect supercell, and band edges in the primitive cell, in our DFT code (144 atoms): 24 s on one H200.", "r²SCAN in our DFT code: both charges' relaxations, the points of both curves, and the searches for lower electronic states (145 atoms): 637 s on 32 vCPUs (AMD EPYC).", "r²SCAN relaxation of the perfect supercell, and band edges in the primitive cell, in our DFT code (144 atoms): 10 s on 32 vCPUs (AMD EPYC)."]}